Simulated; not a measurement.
{"formula": "NdYCl3", "space_group": "C2/m", "property": "magnetic ground state among collinear orders", "method": {"name": "r²SCAN+rVV10", "program": "our DFT code", "known_error": "On insulators without a U in our tests, it told rightly whether a magnet has a net moment or is an antiferromagnet in 124 of 135, missed measured ordered moments by 0.4 μB on average, and gave an order to 9 of 22 that really have none. Its competing phases and elements may have used any of our builds. Put on one zero, their energies agreed within 0.13 meV per atom in nine of ten, but about one magnetic run in fifty ended in another state."}, "notes": ["Nd is calculated as trivalent, with its 4f electrons held in the core, so their moment and levels are left out. Its PAW file is pslibrary's, regenerated with an added f projector that was set by agreement with VASP.", "Nd is really divalent in salts such as its diiodide, but is held trivalent here. This crystal's salt-forming anions can't take three electrons from each Nd, so it may really hold Nd²⁺, with another gap, volume and energy, or lie above a mixture that does."], "structure": {"cell": {"a": 15.147, "b": 3.886, "c": 10.319, "beta": 117.29}, "sites": [["Nd", "4i", 0.1392, 0, 0.2944], ["Y", "4i", 0.4096, 0, 0.0517], ["Cl", "4i", 0.0556, 0, 0.7428], ["Cl", "4i", 0.229, 0, 0.1121], ["Cl", "4i", 0.3473, 0, 0.4864]], "relaxed_in": "r²SCAN+rVV10", "starting_structure": "a calculated one from the Alexandria database"}, "values": {"magnetic_order_without_4f_moments": "none", "kind_of_order_is_decided_in_this_method": true, "net_moment_without_4f_moments_μB_per_formula_unit": 0.0}, "ground_state": {"method": "r²SCAN+rVV10", "program": "our DFT code", "energy_above_hull_meV_per_atom": 3}, "notes_on_the_results": {"notes": ["No moments survive from a start with parallel spins."]}}